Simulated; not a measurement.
{"formula": "La2NiCuBi4", "space_group": "P-4m2", "property": "electric field gradients and quadrupole couplings", "method": {"name": "r²SCAN+rVV10", "program": "dft", "known_error": "In our tests on 74 crystals, 83 quadrupole couplings of various elements lay typically 10% from the measured ones, and within 25% four times in five, though small ones can be far off."}, "notes": ["The gradients are for atoms at rest. Vzz is the tensor's principal value of largest size. A coupling is the size of eQVzz/h, for the isotope's tabulated quadrupole moment Q (Stone, IAEA, INDC(NDS)-0833, 2021, and for Bi arXiv:2503.19488). A site's number counts its element's sites in the structure's order. The gradients are calculated with harder PAW data than usual, which can change the gradients at elements other than Bi by about a tenth.", "Spin–orbit coupling is left out, which can move the gradients at and beside Bi. In our tests it moved some heavy elements' by next to nothing, and Bi's in Bi₂Se₃ by over half."], "caution": "Some of these results are doubtful; see the notes after them.", "structure": {"cell": {"a": 4.575, "c": 9.975}, "sites": [["La", "2g", 0, 0.5, 0.2323], ["Ni", "1a", 0, 0, 0], ["Cu", "1b", 0.5, 0.5, 0], ["Bi", "1c", 0.5, 0.5, 0.5], ["Bi", "1d", 0, 0, 0.5], ["Bi", "2g", 0, 0.5, 0.8598]], "relaxed_in": "r²SCAN+rVV10", "starting_structure": "a calculated one from the Open Quantum Materials Database"}, "values": {"sites": {"La": {"Vzz_1e21_V_per_m2": -2.01, "asymmetry": 0.84, "isotope": "139La", "quadrupole_coupling_size_MHz": 10.0, "highest_NQR_line_MHz": 1.99}, "Ni": {"Vzz_1e21_V_per_m2": null}, "Cu": {"Vzz_1e21_V_per_m2": 0.32, "asymmetry": 0.0, "isotope": "63Cu", "quadrupole_coupling_size_MHz": 1.7, "highest_NQR_line_MHz": 0.849}, "Bi1": {"Vzz_1e21_V_per_m2": -82.1, "asymmetry": 0.0, "Vzz_axis": "along c", "isotope": "209Bi", "quadrupole_coupling_size_MHz": 838, "highest_NQR_line_MHz": 140}, "Bi2": {"Vzz_1e21_V_per_m2": -84.0, "asymmetry": 0.0, "Vzz_axis": "along c", "isotope": "209Bi", "quadrupole_coupling_size_MHz": 857, "highest_NQR_line_MHz": 143}, "Bi3": {"Vzz_1e21_V_per_m2": 17.8, "asymmetry": 0.64, "Vzz_axis": "along c", "isotope": "209Bi", "quadrupole_coupling_size_MHz": 181, "highest_NQR_line_MHz": 29.2}}}, "ground_state": {"method": "r²SCAN+rVV10", "program": "dft", "energy_above_hull_meV_per_atom": 24, "magnetic_order": "none"}, "notes_on_the_results": {"notes": ["In 10²¹ V/m², Vzz comes out as −0.05 (asymmetry 0.00) at Ni. That isn't given as a value, since it changes much with the k-points.", "By Löwdin's projections, Bi1's p orbital along the axis of Vzz holds 1.36 electrons, and the two across it 0.99 each on average; Bi2's p orbital along the axis of Vzz holds 1.36 electrons, and the two across it 0.98 each on average; Bi3's p orbital along the axis of Vzz holds 1.21 electrons, and the two across it 1.25 each on average. These counts move charge from anions to cations, so they compare only between sites with like neighbours, and to about 0.03 electron. In our tests such counts followed large changes of a gradient, but not always those of about 10%.", "At La and Cu, a coarser mesh of k-points may change the gradient by up to a quarter, or by 0.04 × 10²¹ V/m² where it is small.", "Where the asymmetry is near 1, Vzz's sign and axis say little."]}, "run_times": {"this_property": ["r²SCAN+rVV10 single point with electric field gradients, 2 runs (8 atoms, 800 eV cutoff): 58 s (968 k-points) and 1.8 min (1,960 k-points) on 16 vCPUs (AMD EPYC).", "r²SCAN+rVV10 single point (8 atoms, 432 k-points): 55 s on 4 vCPUs (AMD EPYC).", "Together these used 48 vCPU-minutes."]}}